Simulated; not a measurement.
{"formula": "Ba6Pd2S", "space_group": "P2_1/c", "property": "orbital make-up of the electronic states", "method": {"name": "r²SCAN, with Löwdin's projections of the states", "program": "our DFT code", "known_error": "In our tests on 61 crystals, our DFT code and VASP agreed within 0.05 eV on a centre and 1 point on a share nine times in ten, but another choice of orbitals often changes a share by 10 to 60% of itself, and typically moves a centre by 0.1 eV, or by 0.3 for an early metal's d and 0.7 for a metal's p."}, "notes": ["Our DFT code projects the states on free atoms' orbitals, made orthogonal by Löwdin's method, and our own script averages over energy, so counts and shares are approximate.", "A shell's centre is the mean energy of the middle 80% of its filled states, over all its element's atoms, and its marks are the means around their 10% and 90% points. Its count includes its share of the bonds, so a formally empty shell has one too.", "Energies are from the Fermi level, and states are counted down to −12 eV, or −17 for Ba 5p and S 3p. A shell may have gaps between its marks, so its centre is a mean and needn't be a level. Weight in a distant band can pull a mark far out, and the centre too.", "Densities of states are of both spins, and are converged to about 5%, except beside narrow peaks and in dips. Those at the Fermi level are averaged over about 0.1 eV, so beside a steep edge they take in its tail.", "The rest of the states lies in shells that aren't named, such as most elements' outer s, or in no orbital, as between the atoms. Most metals' empty p shells aren't projected on, so their neighbours' counts and shares take in part of that weight.", "The empty d shell of Ba is projected on for the shares, and not for the counts.", "The d shell of Ba is wide enough to take in part of the neighbours' states, so its weight at the Fermi level can be too high.", "These states are calculated without spin–orbit coupling, which would split Ba 5p."], "structure": {"cell": {"a": 7.894, "b": 8.243, "c": 13.93, "beta": 120.03}, "sites": [["Ba", "4e", 0.0662, 0.083, 0.2328], ["Ba", "4e", 0.2811, 0.6872, 0.1021], ["Ba", "4e", 0.3861, 0.1819, 0.0589], ["Pd", "4e", 0.3286, 0.0966, 0.7961], ["S", "2a", 0, 0, 0]], "relaxed_in": "r²SCAN", "starting_structure": "a calculated one from the Alexandria database"}, "values": {"filled_shells": {"Ba 5p": {"electrons_per_atom": 6.0, "centre_eV": -14.43, "lower_mark_eV": -14.7, "upper_mark_eV": -14.1}, "Pd 4d": {"electrons_per_atom": 9.7, "centre_eV": -2.67, "lower_mark_eV": -2.8, "upper_mark_eV": -2.5}, "S 3p": {"electrons_per_atom": 5.5, "centre_eV": -3.78, "lower_mark_eV": -3.9, "upper_mark_eV": -3.3}}, "states_at_the_fermi_level_per_eV_per_atom": 0.71, "mean_states_per_eV_per_atom_in_ranges_from_the_fermi_level": {"−1.5 to 0 eV": 0.44, "−0.3 to 0 eV": 0.9, "0 to 0.3 eV": 0.78, "0 to 1.5 eV": 1.18}, "shares_at_the_fermi_level_percent": {"Ba 5d": 73, "Pd 4d": 2, "S 3p": 2, "the rest": 24}, "states_at_the_fermi_level_per_eV_per_atom_of_its_element": {"Ba 5d": 0.77, "Pd 4d": 0.058, "S 3p": 0.1}}, "ground_state": {"method": "r²SCAN", "program": "our DFT code", "energy_above_hull_meV_per_atom": 98, "magnetic_order": "none"}, "notes_on_the_results": {"notes": ["Within 1.5 eV of the Fermi level the density of states, per eV and atom and averaged over about 0.1 eV, is highest (1.51) at +0.85 eV. Unaveraged, it is under 0.002, as in a gap or a very light band, from about −1.52 to −1.12 eV."]}, "run_times": {"this_property": ["Our DFT code, r²SCAN single point with density of states, 2 runs (18 atoms, 75 k-points, 432-point k-mesh for the density of states): 2.1 to 3.7 min each on 16 vCPUs (Intel Xeon).", "Of these, the runs added for the analysis of the shells (methods run: r²SCAN) used 34 vCPU-minutes.", "Of these, the runs added for the analysis of the Fermi level (methods run: r²SCAN) used 59 vCPU-minutes.", "A calculation may also rest on runs that weren't added for it."]}}